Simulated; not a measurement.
{"formula": "Ba2Ga3Si", "space_group": "P-6m2", "property": "plasma frequency and Fermi velocity", "method": {"name": "r²SCAN", "program": "The DFT code and BoltzTraP2 26.3.1", "known_error": "In our tests on 28 metals, its plasma frequencies missed the measured ones by 13% in the median and were mostly too high, most of all in the magnets Fe and FeSn, at 1.7 and 2.6 times the measured."}, "notes": ["BoltzTraP2 interpolated the bands from 637 irreducible k-points. The sums over the Fermi surface are at 300 K, without spin–orbit coupling. The plasma frequency is Drude's, unscreened. All electrons are taken to have one mean free path λ, which isn't calculated. Correlations that make electrons heavier are left out."], "structure": {"cell": {"a": 4.327, "c": 10.3}, "sites": [["Ba", "2g", 0, 0, 0.2494], ["Ga", "1c", "1/3", "2/3", 0], ["Ga", "1d", "1/3", "2/3", 0.5], ["Ga", "1e", "2/3", "1/3", 0], ["Si", "1f", "2/3", "1/3", 0.5]], "relaxed_in": "r²SCAN", "starting_structure": "a calculated one, made by putting other elements into a structure from the Materials Project or the Crystallography Open Database and relaxing it with the learned potential PET-OMat"}, "values": {"plasma_frequency_eV": 3.12, "rms_fermi_velocity_1e5_m_per_s": 4.49, "resistivity_times_mean_free_path_1e-16_ohm_m2": 23.8, "lowest_plasma_frequency_eV": 1.17, "highest_plasma_frequency_eV": 3.73, "resistivity_times_mean_free_path_along_best_axis_1e-16_ohm_m2": 16.8, "resistivity_times_mean_free_path_along_worst_axis_1e-16_ohm_m2": 141}, "ground_state": {"method": "r²SCAN", "program": "dft", "energy_above_hull_meV_per_atom": 30, "magnetic_order": "none"}, "notes_on_the_results": {"notes": ["The plasma frequency is 3.73 eV in the ab plane and 1.17 along c, with a root mean square of 3.12. On their own k-mesh, these sums have 0.51 states per eV and atom at the Fermi level.", "The resistivity times λ is 16.8 × 10⁻¹⁶ Ω m² in the ab plane and 141 along c, with a harmonic mean of 23.8.", "The remaining notes are on the crystal's structure and ground state.", "The crystal lies 30 meV per atom above another structure of this formula, one from OQMD in space group Fmmm."]}, "run_times": {"this_property": ["r²SCAN single point with band energies, 2 runs (6 atoms, 324 k-points): 17 s (bands at 48 k-points) and 24 s (bands at 108 k-points) on 4 vCPUs (AMD EPYC).", "r²SCAN single point with band energies, 5 runs (6 atoms, 324 k-points): from 9 s (bands at 240 k-points) to 16 s (bands at 637 k-points) on 16 vCPUs (AMD EPYC), summing to 60 s.", "BoltzTraP2, band interpolation and Boltzmann transport, 4 runs (6 atoms, 4 bands): from 5 s (48 irreducible k-points) to 9 s (637 irreducible k-points) on 4 vCPUs (AMD EPYC), summing to 27 s.", "Together these used 21 vCPU-minutes."]}}